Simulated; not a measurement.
{"step": "CHNH2* → CHNH* + H*", "face": "Ni₂Al₃(10-11)", "about": "Part of a network of reactions for the thermal atomic layer deposition of Ni2Al3 on itself. The slab was cut from the crystal at rev-vdW-DF2's lattice (a = 4.023, c = 4.895 Å), and is 8.5 Å thick, with its lowest 56% of atoms held and Al outermost. In rev-vdW-DF2 it had the lowest surface energy of 27 endings of 9 low-index faces that aren't polar, each in its smallest cell, at chemical potentials midway between those of the film's equilibria with its two neighbouring solids. In rev-vdW-DF2's tests of this slab with Cl, CO and an adatom, a finer k-mesh than the energies' moved an energy of adsorption by up to 0.01 eV (0.9%), a wider cell (where the site was the same) by 0.01 eV (0.9%), and more held layers by 0.04 eV (2.9%), where the percentages are of those energies' mean size.", "method": "Plane-wave PAW DFT in our DFT code. rev-vdW-DF2 made the structures and vibrations, from starts that learned potentials proposed, and r²SCAN+rVV10, optB88-vdW and RPBE are single points on those structures. optB88-vdW is close kin to rev-vdW-DF2, so their agreement shows little, and RPBE has no dispersion, so it binds large fragments too weakly. A star marks what is adsorbed. Each fragment is alone in its cell on a clean face, where a film that grows is crowded and rough. Energies are electronic, with no zero-point energy unless they say so. The slab is Al60Ni30, with its lowest 50 atoms held, in a cell of 1.21 nm² by 25 Å, with a dipole correction. Its k-mesh is 2×2 shifted for structures and 3×3 for energies, which are extrapolated from a Gaussian smearing of 0.2 eV. Each energy had a search for lower electronic states. rev-vdW-DF2's also tested for a magnet, and the other methods have spin only where it found one. Wavenumbers are with the slab held still, so by the reduced mass the stretch of a bond to one of its atoms is too low, by up to about half where that atom is much the lighter. Reactants and products are each at their lowest found, and apart, from runs that aren't among those timed here. Atoms count as bonded within 1.22 times the sum of their covalent radii plus 0.1 Å, and hollows of different stacking aren't told apart.", "search": "The learned potential PET-MAD began 18 scans and 40 guesses with the bonds half made, and refined the lowest, which it also tried at 24 other places. Another learned potential climbed from 32 copies of the lowest tops. DFT tried 4 of the lowest paths, and a lower one may exist. Moves between sites and conformers are taken to be faster than the step. One calculator jumped between all these structures, which is the likely cause of any warning on its trajectory's energy.", "known_errors": ["Against 15 barriers of small molecules on Ru, Rh, Ir and NiAl, derived from measurements (three are those of functionals that match molecular beams, one of them RPBE), the mean absolute error was 0.41 eV (46% of the mean size) in rev-vdW-DF2, 0.50 (55%) in r²SCAN+rVV10, 0.35 (39%) in optB88-vdW and 0.16 (18%) in RPBE. On average rev-vdW-DF2 put the 7 from the gas 0.56 eV (77%) too low, the 5 splittings on the surface 0.29 eV (31%) too low and the 3 recombinations 0.28 eV (22%) too high. In rev-vdW-DF2, 29 differences between them of over 0.2 eV (0.87 on average) were 58% off, and 86% had the right sign. So rev-vdW-DF2 missed our pass mark (0.2 eV and 25%, with differences under 50% off and 85% right in sign). RPBE met it. Trends between faces are barely tested. No measured case had a halogen, a precursor or a large ligand, or was on Mo or a silicide.", "A random 162 steps were searched again on PET-MAD alone, about three times as hard and from another seed. In rev-vdW-DF2 its top was over 0.1 eV lower (about 14% of a typical barrier) in 24, and that much higher in 11. Only 10 of the lower ones were converged saddles that lead to the products, and those were at most 0.5 eV lower.", "As a test of the program alone, VASP made r²SCAN+rVV10 single points on the same structures for 1099 steps of smaller fragments without spin. Its barriers differed from our DFT code's by a mean 0.004 eV (0.6% of their mean size), and by at most 0.03."], "outcome": "The top is a saddle that was converged on DFT's forces, with a negative curvature along its mode. DFT relaxations from its two sides gave the structures before and after it. Those could stop at 0.05 eV/Å, so either may be a shelf and no true minimum.", "top_above_the_reactants_eV": {"rev-vdW-DF2": 1.05, "r²SCAN+rVV10": 1.17, "optB88-vdW": 1.06, "RPBE": 1.16, "range": "0.12 eV, 11% of their mean size (0.12 eV without RPBE)"}, "reaction_energy_eV": {"rev-vdW-DF2": -0.81, "r²SCAN+rVV10": -0.95, "optB88-vdW": -0.89, "RPBE": -0.59, "range": "0.36 eV, 44% of their mean size (0.14 eV without RPBE)", "signs": "agree"}, "rates": {"about": "By transition-state theory, at kT/h over the highest in free energy of the top and the two sides, with no tunnelling, diffusion or count of equivalent paths. Where two fragments meet, a constant is per site, and is to be multiplied by both coverages. The adsorbate's atoms vibrate harmonically on a rigid slab, with imaginary modes and those under 50 cm⁻¹ raised to that, which understates the entropy of what is loosely bound.", "°C": [200, 300, 400], "forward": {"rev-vdW-DF2_zero_point_change_to_the_top_eV": -0.21, "rev-vdW-DF2_prefactor_over_the_top_at_300_°C_per_s": "1.1e+13", "log10_rate_constant_per_s": {"rev-vdW-DF2": [4.0, 5.7, 6.8], "r²SCAN+rVV10": [2.8, 4.7, 6.0], "optB88-vdW": [4.0, 5.6, 6.8], "RPBE": [2.9, 4.7, 6.0], "range": [1.2, 1.0, 0.8], "range_without_RPBE": [1.2, 1.0, 0.8]}}, "backward": {"rev-vdW-DF2_zero_point_change_to_the_top_eV": -0.04, "rev-vdW-DF2_prefactor_over_the_top_at_300_°C_per_s": "1.3e+13", "log10_rate_constant_per_s": {"rev-vdW-DF2": [-6.3, -2.9, -0.5], "r²SCAN+rVV10": [-9.1, -5.2, -2.4], "optB88-vdW": [-7.3, -3.7, -1.2], "RPBE": [-5.1, -1.9, 0.4], "range": [4.0, 3.3, 2.8], "range_without_RPBE": [2.8, 2.3, 1.9]}}}, "in_rev-vdW-DF2": {"apart": {"CHNH2*": "C to 2 Al; N to 1 Al", "CHNH*": "C to 2 Al; N to 2 Al", "H*": "H to 1 Al"}, "along_the_path": {"before": {"eV_against_the_top_on_the_structures_mesh": -0.95, "parting_N3–H4_Å": 1.03, "bonded": "C to 2 Al; N to 1 Al"}, "top": {"eV_against_the_top_on_the_structures_mesh": 0.0, "parting_N3–H4_Å": 1.5, "bonded": "C to 2 Al; N to 1 Al; H to 1 Al"}, "after": {"eV_against_the_top_on_the_structures_mesh": -1.24, "parting_N3–H4_Å": 2.86, "bonded": "C to 1 Al; N to 1 Al; H to 1 Al"}}, "at_the_top": {"bonds_to_the_slab_Å": {"C1–Al(s)": [1.99, 2.22], "N3–Al(s)": [1.98], "H4–Al(s)": [1.79]}, "own_bonds_Å": {"C1–H2": 1.1, "C1–N3": 1.43, "N3–H5": 1.03}, "bader_charge_e": -1.96, "bader_charges_e": {"C1": -0.77, "H2": 0.01, "N3": -1.23, "H4": -0.34, "H5": 0.36}, "work_function_eV": {"clean": 3.87, "with_it": 3.74}, "largest_move_of_a_slab_atom_Å": 0.45, "wavenumbers_cm-1": "1209i 187 245 336 429 545 643 739 850 1010 1085 1186 1268 2980 3366", "structure_Å": "C1 0.00 0.00 1.65; H2 0.02 0.57 2.59; N3 0.13 -1.41 1.82; H4 1.58 -1.76 1.61; H5 0.00 -1.73 2.79; Al(s) 1.50 0.76 0.20; Al(s) -1.14 0.36 0.07; Al(s) -0.38 -2.46 0.22; Al(s) 2.46 -1.75 0.06"}}, "run_times": ["a search for a fragment's poses with the learned potential PET-MAD (95 atoms): 215 s on 16 vCPUs (Intel Xeon).", "a search for a step's saddles with the learned potential PET-MAD (95 atoms): 872 s on 16 vCPUs (AMD EPYC).", "rev-vdW-DF2 search for a saddle and its ends in our DFT code, with the learned potential PET-MAD choosing the steps, 2 runs (95 atoms): 369 to 1,022 s each on 16 vCPUs (AMD EPYC, Intel Xeon).", "rev-vdW-DF2 relaxation of a slab in our DFT code (90 atoms): 31 s on 16 vCPUs (AMD EPYC).", "rev-vdW-DF2 single point on a slab in our DFT code, with a search for lower electronic states, 3 runs (90 to 95 atoms): 43 to 650 s each on 16 vCPUs (AMD EPYC, Intel Xeon).", "r²SCAN+rVV10 single point on a slab in our DFT code, with a search for lower electronic states, 2 runs (90 to 95 atoms): 122 to 135 s each on 16 vCPUs (AMD EPYC).", "optB88-vdW single point on a slab in our DFT code, with a search for lower electronic states, 2 runs (90 to 95 atoms): 32 to 60 s each on 16 vCPUs (AMD EPYC).", "RPBE single point on a slab in our DFT code, with a search for lower electronic states, 2 runs (90 to 95 atoms): 42 to 47 s each on 16 vCPUs (AMD EPYC, Intel Xeon).", "searches for saddles and their ends with a learned potential, and not DFT (95 atoms): 19 s on one shared H100.", "rev-vdW-DF2 force constants of an adsorbate by finite differences in our DFT code (95 atoms): 1,064 s on 16 vCPUs (Intel Xeon)."]}